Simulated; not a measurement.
{"formula": "SrSbS2F", "space_group": "P-1", "property": "point defect", "of": {"defect": "La on Sr's site", "site": ["Sr", "2i", 0.2682, 0.0162, 0.8939]}, "method": {"name": "HSE06 supercell at one k-point, with the atoms held where r²SCAN+rVV10 left them after a search in PBEsol, and corrected for its size", "program": "VASP 6.6.1, with our DFT code for the band gap and the permittivities, and pydefect 0.10.1 for the correction"}, "notes": ["Charges from +1 to −1 were calculated, in a supercell of 80 atoms whose images lie 11.7 Å apart. There, at one mean-value k-point, away from Γ, VASP relaxed eleven defect structures with PBEsol, and then, with r²SCAN+rVV10, the best at each charge that the defect held. A relaxation stops, often at its first step in the second functional, once it is predicted to gain under 4 meV more in the first or 8 meV in the second, and that gain is counted. One that runs out of steps may have up to 50 meV left. The size correction (after Kumagai and Oba) uses a static permittivity of 10.0 to 14.3 by axis. Of two sites it is on the one that is lowest at a charge of +1, by 0.01 eV in PBEsol. Its other charges were started only there, and on another site its levels may differ.", "Where La has a partly filled d or f shell, its levels are less sure, since its structures and spins come from semilocal functionals, and a hybrid too can misplace such a shell.", "This La has its usual valence at a charge of +1, so at −1 the last electrons may be trapped on the host's atoms beside it. Only the nearest neighbours are listed, so longer bonds may be left out.", "The remaining notes are on the crystal's structure and ground state.", "The gap in r²SCAN+rVV10 is typically 20 to 30% too narrow, by our tests."], "caution": "Some of these results are doubtful; see the notes after them.", "structure": {"cell": {"a": 5.785, "b": 5.857, "c": 13.34, "alpha": 85.58, "beta": 86.12, "gamma": 89.84}, "sites": [["Sr", "2i", 0.2318, 0.4792, 0.106], ["Sr", "2i", 0.2682, 0.0162, 0.8939], ["Sb", "2i", 0.2295, 0.9635, 0.3688], ["Sb", "2i", 0.2735, 0.5975, 0.6318], ["S", "2i", 0.1599, 0.3813, 0.3772], ["S", "2i", 0.2186, 0.9615, 0.1909], ["S", "2i", 0.2809, 0.5278, 0.8093], ["S", "2i", 0.335, 0.0203, 0.6291], ["F", "2i", 0.0001, 0.2489, 0.9993], ["F", "2i", 0.5, 0.2516, 0.9992]], "relaxed_in": "r²SCAN+rVV10", "starting_structure": "a calculated one from the Open Quantum Materials Database"}, "values": {"host_band_gap_eV": 2.06, "stable_charges": null, "transition_levels": [{"charges": "+1/-1", "above_valence_band_eV": null, "below_conduction_band_eV": null}]}, "ground_state": {"method": "r²SCAN+rVV10", "program": "our DFT code", "energy_above_hull_meV_per_atom": 0, "magnetic_order": "none"}, "notes_on_the_results": {"notes": ["VASP then ran HSE06 on three of the defect's structures and on the perfect cell, with the atoms held. Those are the states that were stable in r²SCAN or might become so, with any other spin that lay lowest in PBEsol but that neither of the two could hold, and the hybrid hasn't tested any other charge. The valence-band top is the perfect cell's highest level, moved by r²SCAN's step from its k-point to the true top, and the gap of 2.1 eV is HSE06's by our DFT code. These values leave out spin–orbit coupling, which hardly changes the ground state's gap.", "The study in r²SCAN has these doubts. At a charge of −1, but for the move of the conduction-band bottom to HSE06's, electrons are bound hardly more deeply than in the perfect crystal, if at all, and may lie on the host. So that charge isn't counted. Whether a charge more negative than +1 is stable isn't known, since that turns on an energy that this method can't give. The hybrid ran only on its structures, so a level beside a charge of −1 isn't settled here either.", "As the Fermi level rises through the gap, the defect's charge seems to go from +1 to −1. (+1/−1) isn't settled, and came out 1.97 eV above the valence-band top and 0.09 eV below the conduction-band bottom. It takes more than one electron at once, but there the charge 0 lies 0.05 eV higher by a hydrogen-like estimate, so near that a negative U isn't shown.", "Counting from the valence-band top, the study from r²SCAN+rVV10's energies, in the same gap, has (+1/−1) at 1.92 eV. Not all of that study's levels are settled.", "At a charge of +1, it has 4 F at 2.43 Å and 5 S at 3.05 to 3.33 Å, where Sr had 4 F at 2.49 Å and 5 S at 3.10 to 3.53 Å. At a charge of −1, it has 4 F at 2.46 to 2.49 Å and 5 S at 2.98 to 3.23 Å, where Sr had 4 F at 2.49 Å and 4 S at 3.10 to 3.15 Å, and one S atom has moved 0.8 Å towards the defect's site."], "on_the_method": {"known_error": "Twenty donors' levels were 0.13 eV from measured ones on average, but the eight deeper than 0.1 eV were 0.3 off and the worst 1.2."}}, "run_times": {"this_property": ["Our DFT code, r²SCAN single point (20 atoms, 24 k-points): 19 s on 4 vCPUs (AMD EPYC).", "Our DFT code, r²SCAN single point (20 atoms, 100 k-points): 16 s on 16 vCPUs (AMD EPYC).", "Our DFT code, r²SCAN single point with band energies, 3 runs (20 atoms, 24 k-points): from 8 s (bands at 15 k-points) to 13 s (bands at 70 k-points) on 16 vCPUs (AMD EPYC), summing to 33 s.", "Our DFT code, HSE06 single point with band energies (20 atoms, 24 k-points, bands at 3 k-points): 2.0 min on 32 vCPUs (Intel Xeon).", "Our DFT code, r²SCAN single point with band energies (20 atoms, 50 k-points, bands at 4 k-points): 13 s on 16 vCPUs (Intel Xeon).", "Our DFT code, r²SCAN DFPT Γ-point phonons, permittivity and Born charges with their ground state (20 atoms, 36 k-points, further k-points of its own for the field's response): 4.0 min on 16 vCPUs (Intel Xeon).", "pydefect, finite-size charge corrections, 13 runs: 2 to 3 s each on 4 vCPUs, summing to 30 s.", "Its runs, timed or not, include those on the perfect crystal, and the semilocal search for the defect's structures."]}}